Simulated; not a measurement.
{"formula": "Cu3Al", "space_group": "P6_3/mmc", "property": "electric field gradients and quadrupole couplings", "method": {"name": "r²SCAN", "program": "dft", "known_error": "In our tests on 74 crystals, 83 quadrupole couplings of various elements lay typically 10% from the measured ones, and within 25% four times in five, though small ones can be far off."}, "notes": ["The gradients are for atoms at rest. Vzz is the tensor's principal value of largest size. A coupling is the size of eQVzz/h, for the isotope's tabulated quadrupole moment Q (Stone, IAEA, INDC(NDS)-0833, 2021)."], "caution": "Some of these results are doubtful; see the notes after them.", "values": {"sites": {"Cu": {"Vzz_1e21_V_per_m2": 1.09, "asymmetry": 0.97, "Vzz_axis": "at right angles to c (towards a neighbouring Al)", "isotope": "63Cu", "quadrupole_coupling_size_MHz": 5.79, "highest_NQR_line_MHz": 3.32}, "Al": {"Vzz_1e21_V_per_m2": -0.07, "asymmetry": 0.0, "isotope": "27Al", "quadrupole_coupling_size_MHz": 0.245, "highest_NQR_line_MHz": 0.074}}}, "structure": {"cell": {"a": 5.158, "c": 4.187}, "sites": [["Cu", "6h", 0.8344, 0.6688, 0.25], ["Al", "2c", "1/3", "2/3", 0.25]], "relaxed_in": "r²SCAN", "starting_structure": "a calculated one from the Materials Project"}, "ground_state": {"method": "r²SCAN", "program": "dft", "energy_above_hull_meV_per_atom": 0, "magnetic_order": "none"}, "notes_on_the_results": {"notes": ["By Löwdin's projections, Cu's d orbitals hold 9.75 electrons, and dxy + dx²−y² − (dxz + dyz)/2 − dz² is +0.01, with z along the axis of Vzz. These counts move charge from anions to cations, so they compare only between sites with like neighbours, and to about 0.03 electron. A positive imbalance makes Vzz more positive, but uneven p orbitals, which aren't counted, often outweigh it.", "At Al, a coarser mesh of k-points may change the gradient by up to a quarter, or by 0.04 × 10²¹ V/m² where it is small.", "Where the asymmetry is near 1, Vzz's sign and axis say little."]}, "run_times": {"this_property": ["r²SCAN single point with electric field gradients (8 atoms, 5,120 k-points): 11 s on 16 vCPUs (AMD EPYC).", "r²SCAN single point with electric field gradients (8 atoms, 2,205 k-points): 16 s on 4 vCPUs (AMD EPYC).", "r²SCAN single point (8 atoms, 1,200 k-points): 16 s on 4 vCPUs (AMD EPYC).", "Together these used 5.1 vCPU-minutes."]}}